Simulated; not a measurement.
{"material": "Pbcn W₂C(010) on Pm-3m VRh₃(111)", "family": "joints between two conductors", "design": {"substrate": "VRh3", "film": "W2C", "fit": 1}, "method": "One abrupt interface between two stoichiometric slabs in vacuum, at 0 K, with the film strained to the substrate. Indices are on the axes of each space group's standard setting. Each crystal was relaxed beforehand in r²SCAN+rVV10 in VASP. The learned potential PET-MAD ranked its faces and endings, and with D3 chose the arrangement, and but for magnetic metals and some other magnets set the film's thinning and inner displacements and each slab's far face, which DFT holds as they are. r²SCAN+rVV10 in our DFT code (PAW, 480 eV, dipole correction) relaxed up to 6 Å on each side of the interface, and the same atoms of each slab alone, for up to three pairs of endings. The values are those of the pair with the highest work of separation less the cost of its two cuts, which is the potential's less what the bare slabs gain in DFT.", "check_against_measurements": {"summary": "The works were compared with published values for 30 pairs. The 6 pairs of solid elements, whose values rest on estimated surface energies, were 0.27 J/m² off (root mean square), but the 24 of a metal on a carbide, nitride or boride, mostly measured as liquid drops and then raised by 28% (the median by which the solid metals' calculated surface energies exceed their liquids' measured surface tensions), were 1.3 J/m² too high on average, and their differences hardly beat predicting none (1.15 against 1.26 J/m²). The work functions of 41 faces, nearly all of elements, were 0.31 eV off, and 0.11 eV too low on average. Works between other compounds, and the distance, are unchecked. About a fifth of the library was added after this comparison: most of its magnets, ordered alloys and semimetals, every crystal of over 24 atoms, and those with Pr, Nd or a noble gas.", "properties": {"work of separation": {"bar": "missed, with an error in a change of 1.18 J/m², against a bar of 0.45 and 1.44 for predicting no change", "least_change_taken_as_resolved": "1.45 J/m²"}, "contact potential": {"bar": "missed, with an error in a change of 0.41 eV, against a bar of 0.30 and 0.82 for predicting no change", "least_change_taken_as_resolved": "0.45 eV"}}}, "warnings": ["Nothing tests how far the two crystals would react in time, or whether this interface could be grown. Other faces, endings or oxygen contents can give very different values."], "substrate": {"formula": "VRh3", "space_group": "Pm-3m", "lattice_lengths_A": [3.769, 3.769, 3.769], "face": "(111)", "cells_in_the_ending": 1, "outer_planes_before_relaxing": "VRh₃, VRh₃ at 2.2 Å", "on_the_relaxed_bare_face": "each element's outermost atom lies at a depth of 0.0 Å for Rh and 0.2 Å for V", "bare_work_function_eV": 5.15}, "film": {"formula": "W2C", "space_group": "Pbcn", "lattice_lengths_A": [4.705, 6.063, 5.194], "face": "(010)", "cells_in_the_ending": 1, "outer_planes_before_relaxing": "W₂C, W₂C at 1.6 Å", "on_the_relaxed_bare_face": "each element's outermost atom lies at a depth of 0.0 Å for C and 0.2 Å for W", "note": "The lattice lengths are the unstrained crystal's, and the bare levels the strained film's.", "bare_work_function_eV": 4.78}, "fit": "2 cells of W₂C(010) on 2 of VRh₃(111), with [001] along [10-1], in 49.2 Å² and 96 atoms; the film is strained by +2.6% and −1.9% in the plane and −0.1% along its normal", "values": {"work_of_separation_J_per_m2": 5.3, "shortest_distance_across_A": 2.05, "contact_potential_eV": -0.38}, "standard_errors": {"work_of_separation_J_per_m2": 0.12, "contact_potential_eV": 0.16, "shortest_distance_across_A": 0.05}, "definitions": {"work_of_separation_J_per_m2": "The energy to part the interface into two relaxed slabs, with the film still strained.", "shortest_distance_across_A": "The shortest distance between an atom of the substrate and one of the film.", "contact_potential_eV": "The film's work function less the substrate's, on the bare faces that join.", "standard_errors": "Rough allowances for tied endings, a field in a slab, charge in r²SCAN's bands or a semimetal's gap on the k-mesh. They aren't statistical, and leave out the method's own error."}, "search": ["the learned potential PET-MAD, with D3's dispersion, relaxed 32 placings of 2 pairs of endings, and has a work of separation of 5.37 J/m² for this one", "VRh₃ ends, before relaxing and in one cell of its face, in VRh₃, VRh₃ at 2.2 Å", "W₂C ends, before relaxing and in one cell of its face, in W₂C, W₂C at 1.6 Å"], "other_endings": ["in the same DFT with W₂C ending in W₂C, W₂C at 1.5 Å, which ranks 0.22 J/m² behind: contact potential −0.70 eV and work of separation 5.07 J/m², with a bare work function of 4.45 eV for W₂C and C–Rh nearest across (its joined cell's furthest atom, of C, moved 0.25 Å)", "another pair of endings ties with the first, in this ranking or in the potential's alone, so its values could have come first"], "bonding": "shortest distance across 2.05 Å (C–V, the film's atom first); contacts within 1.17 times their covalent radii and 0.7 Å of both atoms' shortest: C–V 2.0 per nm² at 2.05 Å, C–Rh 2.0 per nm² at 2.05 Å, W–Rh 14.2 per nm² at 2.53–3.21 Å, W–V 4.1 per nm² at 2.70–2.79 Å", "structure": {"cell_A": [[5.331, 0.0, 0.0], [0.0, 9.233, 0.0], [0.0, 0.0, 38.4]], "symbols": "V Rh Rh Rh V Rh Rh Rh V Rh Rh Rh V Rh Rh Rh V Rh Rh Rh V Rh Rh Rh V Rh Rh Rh V Rh Rh Rh V Rh Rh Rh V Rh Rh Rh V Rh Rh Rh V Rh Rh Rh C W W W W C C W W W W C C W W W W C C W W W W C C W W W W C C W W W W C C W W W W C C W W W W C", "substrate_atoms": 48, "positions_from_the_learned_potential_A": [[2.67, 1.54, 7.55], [4.01, 3.83, 7.39], [0.0, 1.57, 7.39], [1.3, 3.84, 7.39], [5.32, 3.08, 9.41], [4.0, 0.77, 9.55], [2.66, 3.09, 9.55], [1.32, 0.77, 9.55], [0.01, 0.0, 11.77], [1.33, 2.31, 11.71], [2.67, 0.0, 11.71], [3.99, 2.31, 11.71], [2.66, 1.53, 13.81], [4.0, 3.84, 13.86], [0.0, 1.54, 13.87], [1.33, 3.85, 13.89], [0.01, 3.08, 16.12], [3.98, 0.75, 16.0], [2.68, 3.05, 16.02], [1.3, 0.8, 16.06], [5.3, 0.01, 18.23], [1.42, 2.4, 18.28], [5.33, 4.65, 18.3], [4.1, 2.27, 18.17], [0.0, 6.16, 7.55], [1.35, 8.45, 7.39], [2.67, 6.19, 7.39], [3.97, 8.46, 7.39], [2.66, 7.7, 9.41], [1.34, 5.39, 9.55], [5.33, 7.7, 9.55], [3.99, 5.38, 9.55], [2.67, 4.62, 11.77], [4.0, 6.92, 11.71], [0.0, 4.62, 11.71], [1.33, 6.92, 11.71], [0.0, 6.17, 13.79], [1.33, 8.47, 13.9], [2.67, 6.16, 13.88], [4.01, 8.45, 13.87], [2.67, 7.67, 16.11], [1.32, 5.4, 16.05], [5.31, 7.7, 16.06], [4.03, 5.36, 16.01], [2.67, 4.63, 17.98], [3.96, 6.89, 18.21], [2.7, 0.02, 18.15], [1.31, 7.01, 18.25], [2.65, 4.56, 31.01], [0.92, 3.6, 30.73], [4.38, 5.53, 30.73], [3.56, 3.42, 29.38], [1.74, 5.71, 29.39], [5.31, 2.25, 29.39], [2.65, 2.25, 27.87], [4.41, 5.69, 27.86], [0.89, 3.44, 27.87], [1.74, 5.75, 26.34], [3.56, 3.38, 26.35], [5.31, 4.56, 26.33], [2.65, 4.56, 24.86], [0.89, 3.38, 24.85], [4.4, 5.75, 24.85], [3.55, 3.44, 23.32], [1.74, 5.69, 23.32], [5.31, 2.25, 23.33], [2.66, 2.26, 21.77], [4.4, 5.7, 21.87], [0.9, 3.42, 21.86], [1.77, 5.56, 20.35], [3.54, 3.56, 20.34], [5.32, 4.56, 20.33], [2.65, 9.18, 31.01], [0.92, 8.22, 30.73], [4.38, 0.91, 30.73], [3.56, 8.03, 29.38], [1.74, 1.09, 29.39], [5.31, 6.87, 29.39], [2.65, 6.87, 27.87], [4.41, 1.07, 27.86], [0.89, 8.05, 27.87], [1.74, 1.14, 26.34], [3.56, 7.99, 26.35], [5.31, 9.18, 26.33], [2.65, 9.18, 24.86], [0.89, 8.0, 24.84], [4.4, 1.13, 24.85], [3.56, 8.06, 23.32], [1.74, 1.07, 23.32], [5.32, 6.87, 23.33], [2.64, 6.87, 21.78], [4.41, 1.08, 21.84], [0.88, 8.04, 21.83], [1.73, 0.98, 20.39], [3.55, 8.16, 20.38], [5.31, 9.18, 20.26]], "relaxed_positions_A": [[2.67, 1.54, 7.55], [4.01, 3.83, 7.39], [0.0, 1.57, 7.39], [1.3, 3.84, 7.39], [5.32, 3.08, 9.41], [4.0, 0.77, 9.55], [2.66, 3.09, 9.55], [1.32, 0.77, 9.55], [0.01, 0.0, 11.77], [1.33, 2.31, 11.71], [2.67, 0.0, 11.71], [3.99, 2.31, 11.71], [2.64, 1.53, 13.82], [3.99, 3.84, 13.87], [0.0, 1.54, 13.87], [1.33, 3.86, 13.89], [-0.01, 3.08, 16.14], [3.98, 0.76, 16.01], [2.68, 3.06, 16.05], [1.31, 0.8, 16.08], [5.29, -0.01, 18.24], [1.39, 2.39, 18.33], [5.31, 4.65, 18.29], [4.07, 2.3, 18.19], [0.0, 6.16, 7.55], [1.35, 8.45, 7.39], [2.67, 6.19, 7.39], [3.97, 8.46, 7.39], [2.66, 7.7, 9.41], [1.34, 5.39, 9.55], [5.33, 7.7, 9.55], [3.99, 5.38, 9.55], [2.67, 4.62, 11.77], [4.0, 6.92, 11.71], [0.0, 4.62, 11.71], [1.33, 6.92, 11.71], [-0.01, 6.17, 13.8], [1.33, 8.47, 13.9], [2.66, 6.16, 13.87], [4.0, 8.46, 13.87], [2.65, 7.67, 16.14], [1.33, 5.41, 16.07], [5.3, 7.7, 16.07], [4.02, 5.37, 16.02], [2.67, 4.64, 17.99], [3.96, 6.89, 18.24], [2.71, 0.03, 18.2], [1.31, 7.02, 18.27], [2.67, 4.55, 31.06], [0.94, 3.59, 30.78], [4.4, 5.52, 30.78], [3.59, 3.41, 29.43], [1.76, 5.7, 29.43], [5.33, 2.24, 29.44], [2.67, 2.25, 27.91], [4.43, 5.68, 27.91], [0.91, 3.43, 27.91], [1.76, 5.74, 26.39], [3.58, 3.37, 26.39], [5.33, 4.55, 26.37], [2.67, 4.56, 24.9], [0.91, 3.38, 24.88], [4.43, 5.73, 24.88], [3.57, 3.42, 23.35], [1.77, 5.68, 23.35], [5.34, 2.25, 23.36], [2.68, 2.24, 21.81], [4.42, 5.71, 21.87], [0.93, 3.4, 21.88], [1.79, 5.55, 20.37], [3.57, 3.54, 20.38], [5.35, 4.55, 20.34], [2.67, 9.17, 31.06], [0.94, 8.21, 30.78], [4.4, 0.9, 30.78], [3.59, 8.02, 29.43], [1.76, 1.08, 29.43], [5.33, 6.86, 29.44], [2.67, 6.86, 27.91], [4.43, 1.06, 27.91], [0.91, 8.04, 27.91], [1.76, 1.13, 26.39], [3.58, 7.98, 26.39], [5.33, 9.17, 26.37], [2.67, 9.17, 24.91], [0.9, 8.0, 24.87], [4.43, 1.11, 24.88], [3.58, 8.04, 23.36], [1.76, 1.07, 23.36], [5.34, 6.86, 23.36], [2.66, 6.86, 21.81], [4.41, 1.07, 21.9], [0.91, 8.03, 21.86], [1.72, 0.98, 20.4], [3.57, 8.16, 20.4], [5.31, 9.19, 20.29]], "largest_force_eV_per_A": 0.026}, "run_times": ["structure search with the learned potential PET-MAD and D3 (96 atoms): 277 s on 16 vCPUs (AMD EPYC).", "r²SCAN+rVV10 relaxation of a slab in our DFT code, 5 runs (48 to 96 atoms): 37 to 257 s each on 16 vCPUs (AMD EPYC, Intel Xeon).", "r²SCAN+rVV10 single point of a slab in our DFT code, 5 runs (48 to 96 atoms): 29 to 201 s each on 16 vCPUs (AMD EPYC, Intel Xeon)."]}